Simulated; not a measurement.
{"formula": "RbYbO2", "space_group": "R-3m", "property": "effective masses", "method": {"name": "r²SCAN without spin–orbit coupling or phonons, as the bare bands' conductivity masses, averaged over each edge's carriers at 300 K", "program": "The DFT code and BoltzTraP2 26.3.1", "known_error": "We have no test on magnets or on bands as narrow as its electrons', whose masses depend strongly on the functional, and whose real carriers often hop as small polarons."}, "notes": ["A carrier's mass is the harmonic mean over directions.", "The distance to the next band is the least at one k-point, among the states within 0.1 eV of the edge.", "A density-of-states mass is that of one band with both spins which would hold as many carriers.", "Spin–orbit coupling on its heavy atoms can change the masses markedly.", "The moments are held in their order, which a real crystal may have lost at 300 K. Another order, even of nearly the same energy, can halve or double a heavy mass.", "Coordinates of k are in the reciprocal axes of the conventional cell.", "The remaining notes are on the crystal's structure and ground state.", "r²SCAN binds trivalent Yb too weakly, by about 0.6 eV for each Yb atom beyond its usual error, and divalent YbCl₂ by 0.4, in our tests against measurement. It also puts Yb's filled 4f levels too high, which narrows the gap of a compound of divalent Yb or closes it.", "Beside the open 4f shell of trivalent Ce, Eu or Yb, the gap in r²SCAN usually opens at the 4f levels, and was 4 to 8 times too narrow in our tests on five oxides.", "With spin–orbit coupling a gap in r²SCAN is usually too narrow, so it needn't be nearer the real one than the gap without.", "r²SCAN can choose the wrong magnetic order, or give one to a crystal that really has none."], "caution": "Some of these results are doubtful; see the notes after them.", "values": {"electron_mass_mₑ": 14, "electron_masses_by_direction_mₑ": {"in the ab plane": 10, "along c": 44}, "electron_density_of_states_mass_mₑ": 19, "effective_density_of_conduction_states_at_300_K_per_cm3": 2.1e+21, "conduction_bottom_at": "near k = (0.32, 0.36, 0.5)", "distance_to_the_next_conduction_band_of_its_spin_eV": 2.49, "distance_to_the_conduction_bottom_of_the_other_spin_eV": 2.55, "hole_mass_mₑ": 2.6, "hole_masses_by_direction_mₑ": {"in the ab plane": 1.8, "along c": 46}, "hole_density_of_states_mass_mₑ": 3.5, "effective_density_of_valence_states_at_300_K_per_cm3": 1.7e+20, "valence_top_at": "Γ", "distance_to_the_next_valence_band_of_its_spin_eV": 0.0, "distance_to_the_valence_top_of_the_other_spin_eV": 0.48}, "structure": {"cell": {"a": 3.426, "c": 19.375}, "sites": [["Rb", "3a", 0, 0, 0], ["Yb", "3b", 0, 0, 0.5], ["O", "6c", 0, 0, 0.2244]], "relaxed_in": "r²SCAN", "starting_structure": "a measured one from the Crystallography Open Database"}, "ground_state": {"method": "r²SCAN", "program": "dft", "energy_above_hull_meV_per_atom": 0, "magnetic_order": "ferromagnetic", "kind_of_order_is_decided_in_this_method": false}, "notes_on_the_results": {"notes": ["Two bands of one spin meet at the valence top.", "HSE06 puts the conduction bottom at zone-boundary point k = (0.5, 0, 0.5), so the electrons' masses may differ from these.", "The gap of these bands, 0.62 eV, is well under HSE06's, 4.59, so their edges may be other states than the real ones, or have other shapes.", "The remaining notes are on the crystal's structure and ground state.", "The magnetic order is undecided, since the lowest states are too close to rank with confidence."]}, "run_times": {"this_property": ["r²SCAN single point with band energies, 6 runs (4 atoms, 578 k-points, spin-polarised): from 28 s (bands at 1 k-point) to 45 s (bands at 320 k-points) on 4 vCPUs (AMD EPYC), summing to 3.7 min.", "BoltzTraP2, band interpolation and Boltzmann transport (4 atoms, 5 bands, 308 irreducible k-points): 10 s on 4 vCPUs (Intel Xeon).", "Together these used 15 vCPU-minutes."]}}